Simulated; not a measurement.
{"formula": "LiFe(PO4)(OH)", "space_group": "P-1", "property": "orbital make-up of the electronic states", "method": {"name": "r²SCAN+U (U = 2.5 eV on Fe), with Löwdin's projections of the states", "program": "our DFT code", "known_error": "In our tests on eleven compounds of Cr to Ni, VASP's U, which acts on other orbitals than our DFT code's, gave the d states 1 to 9 points more of the valence edge, in one made the lowest empty state another band's, and moved the d states' centre up by up to 0.4 eV and the anion's p down by up to 0.6 in the five where those were compared, while another choice of orbitals often changes a share by 10 to 60% of itself."}, "notes": ["Our DFT code projects the states on free atoms' orbitals, made orthogonal by Löwdin's method, and our own script averages over energy, so counts and shares are approximate.", "A shell's centre is the mean energy of the middle 80% of its filled states, over all its element's atoms, and its marks are the means around their 10% and 90% points. Its count includes its share of the bonds, so a formally empty shell has one too.", "What a shell has below the lowest energy that is counted, as in the 2s bands of N, O and F, is left out, so its count can be short.", "Energies are from the valence-band top, and states are counted down to −12 eV. A shell may have gaps between its marks, so its centre is a mean and needn't be a level. Weight in a distant band can pull a mark far out, and the centre too.", "The U lowers the filled states of the shell that it acts on and raises the empty ones, so these figures depend on its size.", "The shares of the highest filled and the lowest empty state are means over any states that are degenerate with them. Those within 0.3 eV can differ, since a flatter band nearby can outweigh that state.", "The rest of the states lies in shells that aren't named, such as most elements' outer s, or in no orbital, as between the atoms. Most metals' empty p shells aren't projected on, so their neighbours' counts and shares take in part of that weight.", "The remaining notes are on the crystal's structure and ground state.", "In our tests on oxides, the gap in r²SCAN with a U missed measured ones by 0.5 eV on average, and was about as often too wide as too narrow.", "r²SCAN+U can choose the wrong magnetic order, or give one to a crystal that really has none."], "structure": {"cell": {"a": 5.111, "b": 5.358, "c": 7.305, "alpha": 106.32, "beta": 109.22, "gamma": 97.92}, "sites": [["Li", "2i", 0.2532, 0.6068, 0.1747], ["Fe", "1a", 0, 0, 0], ["Fe", "1b", 0, 0, 0.5], ["H", "2i", 0.3574, 0.0675, 0.3451], ["P", "2i", 0.3239, 0.6357, 0.77], ["O", "2i", 0.1131, 0.6543, 0.8815], ["O", "2i", 0.1611, 0.9537, 0.2775], ["O", "2i", 0.2665, 0.7856, 0.6164], ["O", "2i", 0.314, 0.34, 0.665], ["O", "2i", 0.3674, 0.2448, 0.0667]], "relaxed_in": "r²SCAN+U (U = 2.5 eV on Fe)", "starting_structure": "a measured one from the Crystallography Open Database"}, "values": {"filled_shells": {"Fe 3d": {"electrons_per_atom": 5.6, "centre_eV": -5.63, "lower_mark_eV": -7.3, "upper_mark_eV": -1.8}, "H 1s": {"electrons_per_atom": 0.3, "centre_eV": -5.67, "lower_mark_eV": -7.1, "upper_mark_eV": -4.0}, "P 3p": {"electrons_per_atom": 1.0, "centre_eV": -5.08, "lower_mark_eV": -6.7, "upper_mark_eV": -2.5}, "O 2p": {"electrons_per_atom": 5.1, "centre_eV": -2.91, "lower_mark_eV": -6.5, "upper_mark_eV": -0.6}}, "shares_within_0.3_eV_of_the_valence_band_top_percent": {"O 2p": 88, "Fe 3d": 10, "the rest": 2}, "shares_within_0.3_eV_of_the_conduction_band_bottom_percent": {"Fe 3d": 92, "O 2p": 7, "the rest": 1}, "shares_of_the_highest_filled_state_percent": {"O 2p": 88, "Fe 3d": 10, "the rest": 2}, "shares_of_the_lowest_empty_state_percent": {"Fe 3d": 92, "O 2p": 6, "P 3p": 1, "the rest": 2}}, "ground_state": {"method": "r²SCAN+U", "program": "our DFT code", "energy_above_hull_meV_per_atom": 0, "magnetic_order": "antiferromagnetic"}, "run_times": {"this_property": ["Our DFT code, r²SCAN+U single point with density of states (36 atoms, 4×4×4 k-mesh, 567-point k-mesh for the density of states, spin-polarised): 2.0 min on 16 vCPUs (AMD EPYC)."]}}